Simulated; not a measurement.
{"formula": "GaN", "space_group": "P6_3mc", "property": "point defect", "of": {"defect": "Li on Ga's site"}, "method": {"name": "r²SCAN supercell at one k-point, searched from several starting structures in PBEsol, corrected for its size, and set against HSE06's band edges, with the energies of the states that are stable or nearly so from a larger supercell of 140 atoms", "program": "VASP 6.6.1, with our DFT code for the band edges and the permittivity, and pydefect 0.10.1 for the correction", "known_error": "This sort of defect wasn't checked systematically, but donors' levels deeper than 0.1 eV were 0.4 eV from measured ones on average, and anion vacancies' 0.6 eV, and localised holes were up to 0.8 eV too deep; formation energies were 0.5 eV off for Schottky and Frenkel pairs, nearly all in halides, and a like calculation of neutral oxygen vacancies was 0.8 eV off; those tests had no larger supercell."}, "notes": ["Charges from 0 to −2 were calculated, in a supercell of 72 atoms whose images lie 9.5 Å apart. There, at one mean-value k-point, away from Γ, VASP relaxed eleven defect structures with PBEsol, and then, with r²SCAN, the best at each charge that the defect held. A relaxation stops, often at its first step in the second functional, once it is predicted to gain under 4 meV more in the first or 8 meV in the second, and that gain is counted. One that runs out of steps may have up to 50 meV left. The size correction (after Kumagai and Oba) uses a static permittivity of 9.6 to 10.6 by axis.", "The remaining notes are on the crystal's structure and ground state.", "The gap in r²SCAN is typically 20 to 30% too narrow, by our tests."], "caution": "Some of these results are doubtful; see the notes after them.", "structure": {"cell": {"a": 3.183, "c": 5.183}, "sites": [["Ga", "2b", "1/3", "2/3", 0], ["N", "2b", "1/3", "2/3", 0.3768]], "relaxed_in": "r²SCAN", "starting_structure": "a calculated one from the Materials Project"}, "values": {"host_band_gap_eV": 3.2, "stable_charges": [0, -1, -2], "further_charges_may_be_stable": true, "transition_levels": [{"charges": "0/-1", "above_valence_band_eV": null, "below_conduction_band_eV": null}, {"charges": "-1/-2", "above_valence_band_eV": 1.32, "below_conduction_band_eV": 1.88, "kind": "hole localised at the defect"}], "formation_energy_with_fermi_level_at_valence_band_top_eV": {"0": null, "-1": 5.03, "-2": 6.35}, "formation_energy_with_fermi_level_in_mid_gap_eV": 3.15, "growth_for_these_energies": {"favours_the_defect": "most", "chemical_potentials_from_elements_at_0_K_eV": {"Li": -0.55, "Ga": -0.28}, "in_equilibrium_with": ["N₂ gas at 1000 K and 1 bar", "solid Li₃GaN₂ from the Materials Project"]}, "unpaired_electrons": {"0": 2, "-1": 1, "-2": 0}}, "ground_state": {"method": "r²SCAN", "program": "our DFT code", "energy_above_hull_meV_per_atom": 0, "magnetic_order": "none"}, "notes_on_the_results": {"notes": ["Aligned by the mean electrostatic potential, HSE06's valence-band top lies 0.56 eV below r²SCAN's, and its conduction-band bottom 0.30 eV above r²SCAN's, whose gap is 2.34 eV with the supercell's settings. Unless it is said below, a deep level stays put while those edges move, so its depth changes by that edge's shift.", "With r²SCAN, VASP also relaxed the states that are stable or nearly so in a larger supercell, of 140 atoms whose images lie 12.2 Å apart, and corrected them likewise. That changed their energies by +0.22 eV at 0, +0.16 eV at −1, +0.19 eV at −1 with the hole trapped and −0.09 eV at −2. The results include those changes, while the structures, the relaxation that follows a capture and any other state's energy are the first cell's. Counting from the valence-band top, the first cell alone gave (0/−1) unsettled at 0.22 eV; (−1/−2) at 1.60 eV. A still larger cell might move (−1/−2) by up to as much again, either way.", "At the level (−1/−2) the hole is localised on a single N (one with 3 Ga and 1 Li neighbours). Its energy is taken from the orbital that it empties, in the distorted cell with that orbital filled, since r²SCAN would spread it out, and moves with the valence-band top from r²SCAN to HSE06. At a charge of 0 the hole has a wide orbital made of the band's own states, so that hole's energy is counted from the valence-band top, and moves with it from r²SCAN to HSE06. It isn't clear whether one of its orbitals shifts with a band edge from r²SCAN to HSE06, which leaves its donor level unsettled.", "At a charge of −2, it has 4 N at 1.99 to 2.01 Å, where Ga had 4 N at 1.95 Å. At a charge of 0, with two unpaired electrons and 59% of the atoms' spin on four N, it has 4 N at 2.01 to 2.08 Å, where Ga had 4 N at 1.95 Å. At a charge of −1 the defect has the localised hole. 51% of its orbital is on one N, with 20% in all on three more N nearby. The first N's 3 bonds to Ga, of 1.89 Å, lengthen by 0.04 Å, and its bond to Li, of 1.99 Å, lengthens by 0.31 Å.", "The following capture's numbers are only for information, and aren't settled, since the carrier is loosely trapped, and in GaN such a one's emission came out 0.8 eV too low. At a charge of −1 the defect can capture an electron from the conduction-band bottom, which frees 1.88 eV. The atoms then move, by 1.5 amu^½ Å in mass-weighted distance, and give 0.61 eV to phonons, so the emission peaks at 1.27 eV. Of that relaxation, 0.19 eV is the correction for the cell's size, mostly for the ions' polarisation beyond it. The motion and its forces are only those within the cell. By the forces that set off that motion, the phonons' mean energy is 57 meV, and so the Huang–Rhys factor is 11. That makes the band 0.44 eV wide at half its height in the cold, and 0.49 eV at 300 K. The two states' parabolas cross 0.65 eV up, which is the classical barrier to capture without light. Any error in HSE06's gap passes into these energies.", "No run was made at a positive charge, since the search stops where PBEsol shows no level of the defect's own for more holes, so such a state isn't ruled out.", "At a charge of 0 the second hole comes out 1.12 eV less deep than the first, but from plain r²SCAN, which tends to spread such carriers. So that charge may well lie lower, and its energy and levels aren't settled.", "These numbers aren't settled, and are only for information. With the Fermi level at the valence-band top, the formation energy came out at 4.84 eV at a charge of 0. Counted from the valence-band top, the runs put the level (0/−1) at 0.19 eV.", "N₂ is taken as no richer than at 1000 K and 1 bar, and all else is at 0 K. With the Fermi level less than 0.02 eV below the conduction-band bottom its energy is below zero, so it would form until it had pushed the Fermi level back.", "In GaN, two holes that spread as far over their neighbours as this one still came out about 0.2 eV too deep in the larger supercell. Each charge's spin was chosen at a k-point that splits degenerate levels, and in PBEsol unless another came close there, so a higher one may be the true one. Only the nearest neighbours are listed, so longer bonds may be left out. HSE06 often makes so wide a gap too narrow, by a few tenths of an eV or, in the widest, by over 2 eV, so levels may lie further from one edge or both than is given, and one just inside the true gap may be missed. The edges' error also passes into the formation energies of charged states, and of those with a shallow or localised carrier.", "This defect has no settled list of stable charges in HSE06 or DD-RSH-CAM, so the functionals aren't compared on those, or on whether it has donor or acceptor levels. The one level that can be compared is (−1/−2): r²SCAN, HSE06 and DD-RSH-CAM put it 41%, 36% and 47% of the way up their gaps, and differ by 11% of the gap. Levels that aren't settled in r²SCAN, HSE06 or DD-RSH-CAM are left out of this comparison, and the functionals may differ more on those. These results aren't independent: each hybrid starts from r²SCAN's structures and spins and tries no other charge, and r²SCAN takes HSE06's band edges.", "Across a series of dopants on Ga's site in this crystal, r²SCAN, HSE06 and DD-RSH-CAM mostly agree on the trend of the levels that all three give as values. Among 13 dopants, 24 pairs of those levels have the same charges and lie at least 5% of the gap apart in some functional, and all three put 23 of these pairs in the same order. That leaves out any level that one of them doesn't settle, on which they may agree less. On whether a dopant can turn positive, negative, both or neither anywhere in the gap, they agree for 11 of the 13 whose stable charges all three give."]}, "run_times": {"this_property": ["Our DFT code, r²SCAN single point (4 atoms, 245 k-points): 5 s on 4 vCPUs (AMD EPYC).", "Our DFT code, HSE06 single point (4 atoms, 245 k-points): 9 s on 16 vCPUs (AMD EPYC).", "Our DFT code, r²SCAN single point with band energies (4 atoms, 486 k-points, bands at 4 k-points): 3 s on 4 vCPUs (AMD EPYC).", "Our DFT code, r²SCAN DFPT Γ-point phonons, permittivity and Born charges with their ground state (4 atoms, 486 k-points, further k-points of its own for the field's response): 17 s on 4 vCPUs (AMD EPYC).", "pydefect, finite-size charge corrections, 13 runs: 2 to 4 s each on 4 vCPUs (AMD EPYC), summing to 34 s.", "Its runs, timed or not, include those on the perfect crystal, and any on an element, but not those behind its hull of competing phases."]}}